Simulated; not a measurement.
{"series": "Exchange of Me in MMe2 with NH3, in the gas", "what_changes": "the central atom, M", "about": "These values are gathered from the members' own records, and the series may have further members that aren't given here. A pair of members is compared in the methods that have both. The methods disagree on it if two put it in opposite orders, each by more than any stated margin, and it's otherwise too close to tell if one is within that margin. Signs are counted likewise. A percentage is null where the mean size is within the margin. Agreement between methods doesn't show that they're right.", "quantities": [{"quantity": "the reaction's enthalpy at 298 K, in kJ/mol", "methods_and_checks": ["Single points, in Gaussian bases, on PBE0-D3(BJ) structures, with shared vibrational and spin–orbit terms. CCSD(T) is in a triple-zeta basis, with MP2's correction to quadruple zeta. A member may never have been made. The check that follows covers only the members that are marked as within it. On 30 measured exchange enthalpies (nearly all the mean, per ligand, of replacing all of a centre's halides, methyls or hydrides with HF or water), ωB97M-V is off by a mean of 5 kJ/mol (11%), and passes the marks that were set beforehand."], "members": [{"member": "MgMe2", "ωB97M-V": -74.4, "PBE0-D3(BJ)": -71.0, "r²SCAN-D4": -77.7, "ωB97M(2)": -75.3, "CCSD(T)": -78.1}, {"member": "ZnMe2", "ωB97M-V": -35.7, "PBE0-D3(BJ)": -34.1, "r²SCAN-D4": -39.0, "ωB97M(2)": -37.8, "CCSD(T)": -37.1}, {"member": "CdMe2", "note": "In PBE0-D3(BJ), the saddle keeps 1 stray imaginary mode, of up to 49i cm⁻¹, which pushing the atoms that way didn't remove.", "ωB97M-V": -19.3, "PBE0-D3(BJ)": -17.7, "r²SCAN-D4": -23.5, "ωB97M(2)": -21.4, "CCSD(T)": -20.0}, {"member": "SeMe2", "note": "The DFT code warned of the saddle in ωB97M-V (changed spin), so that method's value is less sure. Its own record has more doubts.", "ωB97M-V": 29.2, "PBE0-D3(BJ)": 30.6, "r²SCAN-D4": 27.3, "ωB97M(2)": 29.4, "CCSD(T)": 32.0}, {"member": "TeMe2", "ωB97M-V": 11.0, "PBE0-D3(BJ)": 13.1, "r²SCAN-D4": 8.1, "ωB97M(2)": 10.8, "CCSD(T)": 12.9}], "agreement": {"margin": 4.0, "all methods": {"on_each_member's_sign": {"agree": 5, "disagree": 0}, "on_each_pair's_order": {"agree": 10, "disagree": 0}}, "PBE0-D3(BJ) against ωB97M-V": {"on_each_member's_sign": {"agree": 5, "disagree": 0}, "on_each_pair's_order": {"agree": 10, "disagree": 0}, "mean_difference": 2.02, "mean_absolute_difference_as_percent_of_the_mean_size": 6.0, "mean_absolute_difference_in_changes_between_members_as_percent_of_their_mean_size": 1.8}, "r²SCAN-D4 against ωB97M-V": {"on_each_member's_sign": {"agree": 5, "disagree": 0}, "on_each_pair's_order": {"agree": 10, "disagree": 0}, "mean_difference": -3.12, "mean_absolute_difference_as_percent_of_the_mean_size": 9.2, "mean_absolute_difference_in_changes_between_members_as_percent_of_their_mean_size": 2.0}, "ωB97M(2) against ωB97M-V": {"on_each_member's_sign": {"agree": 5, "disagree": 0}, "on_each_pair's_order": {"agree": 10, "disagree": 0}, "mean_difference": -1.02, "mean_absolute_difference_as_percent_of_the_mean_size": 3.2, "mean_absolute_difference_in_changes_between_members_as_percent_of_their_mean_size": 2.6}, "CCSD(T) against ωB97M-V": {"on_each_member's_sign": {"agree": 5, "disagree": 0}, "on_each_pair's_order": {"agree": 10, "disagree": 0}, "mean_difference": -0.22, "mean_absolute_difference_as_percent_of_the_mean_size": 6.2, "mean_absolute_difference_in_changes_between_members_as_percent_of_their_mean_size": 6.4}}}, {"quantity": "the saddle point's enthalpy over the separate reactants at 298 K, in kJ/mol", "methods_and_checks": ["Single points, in Gaussian bases, on PBE0-D3(BJ) structures, with shared vibrational and spin–orbit terms. CCSD(T) is in a triple-zeta basis, with MP2's correction to quadruple zeta. A member may never have been made. The check that follows covers only the members that are marked as within it. A check on 9 measured activation energies (of β-hydride elimination from alkyls of B, Al and Ga, and of the decay of SiH4, Si2H6 and GeH4) missed its marks, as only 5 gave a saddle in PBE0. With ωB97M-V added for such saddles, 9 of the same cases give one, and ωB97M-V is off by a mean of 10 kJ/mol (6.3%), and most on Si2H6, whose saddle lies under its products. Its changes between like molecules are 83% off, and too few are clear for a verdict. Any complex of the two reactants isn't calculated here. Where a Lewis acid meets a base such as NH3 or H2O, the barrier from their complex can be higher by 100 kJ/mol or more."], "members": [{"member": "MgMe2", "ωB97M-V": 16.8, "PBE0-D3(BJ)": 1.9, "r²SCAN-D4": -6.8, "ωB97M(2)": 19.1, "CCSD(T)": 14.4}, {"member": "ZnMe2", "ωB97M-V": 114.7, "PBE0-D3(BJ)": 102.1, "r²SCAN-D4": 97.7, "ωB97M(2)": 117.1, "CCSD(T)": 110.9}, {"member": "CdMe2", "note": "In PBE0-D3(BJ), the saddle keeps 1 stray imaginary mode, of up to 49i cm⁻¹, which pushing the atoms that way didn't remove.", "ωB97M-V": 121.5, "PBE0-D3(BJ)": 112.5, "r²SCAN-D4": 105.7, "ωB97M(2)": 125.7, "CCSD(T)": 127.6}, {"member": "SeMe2", "note": "PBE0-D3(BJ) gave no saddle here that could be followed down to both sides, so for this barrier the structures and vibrations of the saddle and the reactants are ωB97M-V's. The DFT code warned of the saddle in ωB97M-V (changed spin), so that method's value is less sure. The DFT code warned of the saddle in ωB97M(2) (changed spin), so that method's value is less sure. The DFT code warned of the saddle in r²SCAN-D4 (changed spin, unstable start), so that method's value is less sure.", "ωB97M-V": 366.7, "PBE0-D3(BJ)": 346.2, "r²SCAN-D4": 332.1, "ωB97M(2)": 371.9, "CCSD(T)": 365.2}, {"member": "TeMe2", "ωB97M-V": 280.3, "PBE0-D3(BJ)": 261.4, "r²SCAN-D4": 250.7, "ωB97M(2)": 285.3, "CCSD(T)": 282.0}], "agreement": {"margin": 4.0, "all methods": {"on_each_member's_sign": {"agree": 4, "disagree": 1}, "on_each_pair's_order": {"agree": 10, "disagree": 0}}, "PBE0-D3(BJ) against ωB97M-V": {"on_each_member's_sign": {"agree": 4, "disagree": 0, "too_close_to_tell": 1}, "on_each_pair's_order": {"agree": 10, "disagree": 0}, "mean_difference": -15.2, "mean_absolute_difference_as_percent_of_the_mean_size": 8.4, "mean_absolute_difference_in_changes_between_members_as_percent_of_their_mean_size": 3.4}, "r²SCAN-D4 against ωB97M-V": {"on_each_member's_sign": {"agree": 4, "disagree": 1}, "on_each_pair's_order": {"agree": 10, "disagree": 0}, "mean_difference": -24.1, "mean_absolute_difference_as_percent_of_the_mean_size": 13.4, "mean_absolute_difference_in_changes_between_members_as_percent_of_their_mean_size": 5.8}, "ωB97M(2) against ωB97M-V": {"on_each_member's_sign": {"agree": 5, "disagree": 0}, "on_each_pair's_order": {"agree": 10, "disagree": 0}, "mean_difference": 3.82, "mean_absolute_difference_as_percent_of_the_mean_size": 2.1, "mean_absolute_difference_in_changes_between_members_as_percent_of_their_mean_size": 1.0}, "CCSD(T) against ωB97M-V": {"on_each_member's_sign": {"agree": 5, "disagree": 0}, "on_each_pair's_order": {"agree": 10, "disagree": 0}, "mean_difference": 0.02, "mean_absolute_difference_as_percent_of_the_mean_size": 1.7, "mean_absolute_difference_in_changes_between_members_as_percent_of_their_mean_size": 2.8}}}]}